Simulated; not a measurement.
{"formula": "BaFe2S3", "space_group": "Pm", "property": "band gap", "method": {"name": "HSE06, without phonons or spin–orbit coupling", "program": "dft", "known_error": "In our tests on 44 magnetic insulators of 3d metals, HSE06 missed the measured gap, mostly an edge of absorption, by 0.7 eV on average, and was usually too wide."}, "notes": ["Whether the gap is direct is judged in the zone of the magnetic cell, which is twice as large as the crystal's primitive cell and folds its bands.", "HSE06 can open a false gap in a magnetic chalcogenide, pnictide or intermetallic compound of V, Cr, Fe, Co or Ni that is really a metal, or make a real gap far too wide: in one of our tests three times the measured one.", "The remaining notes are on the crystal's structure and ground state.", "The crystal's structure is within 0.1 Å of space group Amm2.", "r²SCAN can choose the wrong magnetic order, or give one to a crystal that really has none."], "structure": {"cell": {"a": 7.309, "b": 5.24, "c": 7.313, "beta": 105.92}, "sites": [["Ba", "1a", 0, 0, 0], ["Ba", "1b", 0.3865, 0.5, 0.6122], ["Fe", "2c", 0.5439, 0.2397, 0.1594], ["Fe", "2c", 0.8381, 0.2395, 0.4553], ["S", "1a", 0.1015, 0, 0.4759], ["S", "1a", 0.5257, 0, 0.8967], ["S", "1a", 0.5584, 0, 0.4381], ["S", "1b", 0.2881, 0.5, 0.1327], ["S", "1b", 0.8056, 0.5, 0.1939], ["S", "1b", 0.8637, 0.5, 0.7105]], "relaxed_in": "r²SCAN", "starting_structure": "a measured one from the Crystallography Open Database"}, "values": {"band_gap_eV": 2.11, "gap_type": "indirect", "least_direct_gap_eV": 2.15}, "measured": ["Measured on BaFe2S3 (Cmcm): band gap 0.16 eV (Arrhenius fit of resistivity)."], "ground_state": {"method": "r²SCAN", "program": "dft", "energy_above_hull_meV_per_atom": 0, "band_gap_eV": 1.13, "magnetic_order": "antiferromagnetic"}, "notes_on_the_results": {"notes": ["The remaining notes are on the crystal's structure and ground state.", "The crystal's relaxation began in space group Cmcm with 12 atoms in the primitive cell, and didn't keep that symmetry."]}, "run_times": {"this_property": ["HSE06 single point with band energies (24 atoms, 12 k-points, bands at 8 k-points, spin-polarised): 33 min on 16 vCPUs (Intel Xeon)."]}}